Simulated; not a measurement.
{"formula": "AuZrF6", "space_group": "P-1", "property": "Bader charges", "method": {"name": "r²SCAN+rVV10, with Bader's analysis of the density", "program": "our DFT code", "known_error": "In our tests on over 100 crystals, our DFT code's and VASP's mean charges of an element differed by 0.01 e in the median, and by about 0.3 e at most, in perchlorates, where our DFT code's match a calculation with all the electrons."}, "notes": ["Sites are numbered by element in the order of the structure's list, and are given only where an element's atoms differ by 0.05 e or more.", "A Bader charge is not an oxidation state: in a salt it's usually smaller, and in an alloy it also counts how the atoms share the space.", "Our own script averages the atoms' charges, and gives any maximum of the density on a bond between two like atoms of a non-metal or metalloid to those atoms.", "The values leave out spin–orbit coupling.", "The remaining notes are on the crystal's structure and ground state.", "Without a U, the gap in r²SCAN+rVV10 of a compound with moments on an open d shell can be several times too narrow.", "With spin–orbit coupling a gap in r²SCAN+rVV10 is usually too narrow, so it needn't be nearer the real one than the gap without.", "r²SCAN+rVV10 can choose the wrong magnetic order, or give one to a crystal that really has none."], "caution": "The crystal's structure or ground state is in some doubt; see the notes after the results.", "values": {"mean_charges_e": {"Au": 1.31, "Zr": 2.88, "F": -0.7}, "charges_of_unlike_sites_e": {"F1": -0.69, "F2": -0.68, "F3": -0.73}, "mean_basin_volumes_Å3": {"Au": 19.0, "Zr": 9.9, "F": 14.9}}, "structure": {"cell": {"a": 4.904, "b": 5.193, "c": 5.762, "alpha": 86.44, "beta": 69.09, "gamma": 60.68}, "sites": [["Au", "1a", 0, 0, 0], ["Zr", "1g", 0, 0.5, 0.5], ["F", "2i", 0.1185, 0.1524, 0.2634], ["F", "2i", 0.2139, 0.2046, 0.7209], ["F", "2i", 0.4286, 0.4757, 0.2849]], "relaxed_in": "r²SCAN+rVV10", "starting_structure": "a calculated one from the Alexandria database"}, "ground_state": {"method": "r²SCAN+rVV10", "program": "our DFT code", "energy_above_hull_meV_per_atom": 143, "magnetic_order": "antiferromagnetic"}, "notes_on_the_results": {"notes": ["The remaining notes are on the crystal's structure and ground state.", "Learned potentials relaxed some other structures of this formula and put them higher, and DFT didn't calculate them, so one may still be lower."]}, "run_times": {"this_property": ["Our DFT code, r²SCAN+rVV10 single point with Bader charges (16 atoms, 160 k-points, spin-polarised): 41 s on 16 vCPUs (AMD EPYC)."]}}